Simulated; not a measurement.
{"formula": "YNi2In4", "space_group": "Pnma", "property": "relaxed structure and formation energy", "method": {"name": "r²SCAN", "program": "dft", "known_error": "On alloys and other crystals with few anions or none in our tests, it missed measured formation enthalpies by 0.05 eV per atom and volumes by 1.5% on average. Its competing phases and elements may have used any of our builds. Put on one zero, their energies agreed within 0.13 meV per atom in nine of ten, but about one magnetic run in fifty ended in another state."}, "notes": ["A learned potential took the relaxation's first steps, and DFT finished it. No distortion of lower symmetry was looked for, except any that an order of spins or orbitals brings, so the crystal may be unstable against one.", "The hull is built from a list of measured and predicted phases of these elements, in the same method. Most of those were relaxed by a learned potential and then loosely by DFT, which in a few left the potential's cell as it was.", "In our tests the cohesive energies of 22 transition metals missed by 0.4 eV per atom on average, and a compound carries its elements' errors in proportion.", "The states at the Fermi level are averaged over about 0.1 eV.", "A label such as Ni1 counts that element's sites, in the structure's order.", "The formation energy is relative to hcp Y (ferromagnetic in r²SCAN, unlike the real metal; the moments lower that metal by about 40 meV per Y atom), ferromagnetic fcc Ni and tetragonal In.", "Our list of phases has no other structure of this formula, so none was compared."], "values": {"formation_energy_eV_per_atom": -0.371, "energy_above_hull_meV_per_atom": 32, "cohesive_energy_eV_per_atom": 3.66, "band_gap_eV": 0.0, "states_at_fermi_level_per_eV_per_atom": 0.42, "unenhanced_sommerfeld_coefficient_mJ_per_K2_per_mol_of_atoms": 0.98, "density_g_per_cm3": 8.07, "volume_Å3_per_atom": 19.55, "magnetic_order": "none", "dimensions_of_bonding": 3, "is_polar": false, "nearest_neighbours_Å": {"Ni–In": 2.6, "Y–In": 3.12}, "neighbours": {"Y": "11 In at 3.12 to 3.86 Å and 7 Ni at 3.20 to 3.81 Å", "Ni1": "7 In at 2.60 to 2.70 Å and 2 Y at 3.36 Å", "Ni2": "7 In at 2.63 to 2.90 Å and 2 Y at 3.20 Å", "In1": "4 Ni (1 at 2.64, 1 at 2.67 and 2 at 2.90 Å), 9 In at 3.09 to 3.53 Å and 2 Y at 3.55 and 3.86 Å", "In2": "3 Ni (1 at 2.60 and 2 at 2.63 Å), 4 In (1 at 2.88, 1 at 3.04 and 2 at 3.13 Å) and 3 Y (2 at 3.13 and 1 at 3.29 Å)", "In3": "4 Ni (1 at 2.65, 1 at 2.67 and 2 at 2.70 Å), 5 In (1 at 2.88, 2 at 3.13 and 2 at 3.24 Å) and 3 Y (2 at 3.12 and 1 at 3.42 Å)", "In4": "3 Ni (2 at 2.63 and 1 at 2.73 Å), 6 In at 3.04 to 3.34 Å and 3 Y (2 at 3.18 and 1 at 3.21 Å)"}, "lowest_mixture_of_other_formulas": [{"formula": "YNi4In6", "space_group": "I-42m", "share_of_atoms": 0.673, "formation_energy_eV_per_atom": -0.34, "structure_is_from": "Alexandria"}, {"formula": "YIn3", "space_group": "Pm-3m", "share_of_atoms": 0.163, "formation_energy_eV_per_atom": -0.528, "structure_is_from": "the Materials Project"}, {"formula": "YNiIn2", "space_group": "Cmcm", "share_of_atoms": 0.163, "formation_energy_eV_per_atom": -0.535, "structure_is_from": "the Materials Project"}], "energy_above_that_mixture_meV_per_atom": 32}, "structure": {"cell": {"a": 17.951, "b": 4.377, "c": 6.967}, "sites": [["Y", "4c", 0.1409, 0.25, 0.0282], ["Ni", "4c", 0.2174, 0.25, 0.5383], ["Ni", "4c", 0.459, 0.25, 0.7431], ["In", "4c", 0.0709, 0.25, 0.5042], ["In", "4c", 0.3045, 0.25, 0.2399], ["In", "4c", 0.3151, 0.25, 0.8274], ["In", "4c", 0.4682, 0.25, 0.3524]], "relaxed_in": "r²SCAN", "before_relaxation": {"source": "a calculated one from the Alexandria database", "space_group": "Pnma", "cell": {"a": 18.152, "b": 4.423, "c": 7.027}, "sites": [["Y", "4c", 0.1412, 0.25, 0.0286], ["Ni", "4c", 0.2168, 0.25, 0.5376], ["Ni", "4c", 0.4579, 0.25, 0.7428], ["In", "4c", 0.0708, 0.25, 0.5058], ["In", "4c", 0.3052, 0.25, 0.241], ["In", "4c", 0.3146, 0.25, 0.8259], ["In", "4c", 0.468, 0.25, 0.3537]]}}, "notes_on_the_results": {"notes": ["No lower state came from starting with parallel or opposed spins."]}, "run_times": {"relaxation_and_ground_state": ["The learned potential PET-OMat, first guess at the structure, which DFT may not use (28 atoms): 9 s on 4 vCPUs (AMD EPYC).", "r²SCAN single point (28 atoms, 16 k-points, spin-polarised): 50 s on 4 vCPUs (Intel Xeon).", "r²SCAN single point, 11 runs: from 15 s (28 atoms, 80 k-points, light settings) to 2.2 min (56 atoms, 40 k-points, spin-polarised, light settings) on 16 vCPUs (Intel Xeon), summing to 8.8 min.", "r²SCAN relaxation, 2 runs (28 atoms): 46 s (160 k-points, 4 steps) and 50 s (84 k-points, 5 steps) on 16 vCPUs (Intel Xeon).", "r²SCAN single point with band energies (28 atoms, 100 k-points, bands at 102 k-points): 44 s on 16 vCPUs (Intel Xeon).", "Together these used 3.0 vCPU-hours."]}}